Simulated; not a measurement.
{"formula": "Ti3W", "space_group": "Cmcm", "property": "phonon-limited electrical resistivity", "method": {"name": "Harmonic phonons and their coupling to the electrons by linear response in PBEsol, with spin–orbit coupling, and then the Boltzmann equation, whose result our own script scales to the converged plasma energy", "program": "dft", "known_error": "In our tests on 16 heavy metals it gave 0.6 to 1.3 times the measured resistivities, and typically 0.85 times."}, "notes": ["Its metals are perfectly ordered here, and a real alloy of them may not be. The resistivity is the ordered model's. Scattering by disorder is left out, and can far outweigh the phonons', so the disordered alloy's may be many times higher.", "The mesh of phonons stands for a supercell 11 Å wide. The electrons' smearing of 0.4 eV, with which the phonons were calculated, can hide a weak charge-density wave. For the sums over the Fermi surface, the phonons and their coupling were interpolated onto a much denser mesh.", "The resistivity that is given without an axis is the inverse of the conductivity's mean over directions, the mean free path is a mean too, and the plasma energy a root mean square.", "In our tests on 19 superconductors, which were without spin–orbit coupling, λ in PBEsol missed the value inferred from experiment by a factor of 1.4 on average.", "It's in PBEsol since we don't run r²SCAN's linear response with spin–orbit coupling."], "caution": "Some of these results are doubtful; see the notes after them.", "structure": {"cell": {"a": 6.665, "b": 8.966, "c": 4.426}, "sites": [["Ti", "4c", 0, 0.1187, 0.25], ["Ti", "8g", 0.2273, 0.3778, 0.25], ["W", "4c", 0, 0.6369, 0.25]], "relaxed_in": "r²SCAN", "starting_structure": "a calculated one from the Open Quantum Materials Database"}, "values": {"resistivity_300K_microohm_cm": 120, "resistivity_by_axis_300K_microohm_cm": {"a": 120, "b": 120, "c": 120}, "resistivity_rise_300K_percent_per_K": 0.36, "resistivity_77K_microohm_cm": 21, "resistivity_of_8nm_wire_along_best_of_three_axes_300K_microohm_cm": 130, "current_weighted_mean_free_path_300K_nm": 1.0, "drude_lifetime_300K_fs": 3.1, "electronic_thermal_conductivity_by_wiedemann_franz_300K_W_per_m_K": 6.1, "plasma_energy_eV": 3.6, "plasma_energy_by_axis_eV": {"a": 3.6, "b": 3.8, "c": 3.5}, "root_mean_square_fermi_speed_1e6_m_per_s": 0.23, "states_of_both_spins_at_fermi_level_per_eV_per_atom": 1.59, "electron_phonon_coupling_lambda": 1.5, "transport_electron_phonon_coupling": 1.39, "phonon_energy_below_which_half_of_the_transport_coupling_lies_meV": 13, "phonon_energy_below_which_half_of_the_resistivity_at_77K_lies_meV": 11}, "ground_state": {"method": "r²SCAN", "program": "dft", "energy_above_hull_meV_per_atom": 101, "magnetic_order": "none"}, "notes_on_the_results": {"notes": ["The values aren't for the structure given, but for the one to which it relaxes again in PBEsol without spin–orbit coupling, where its volume is 3.1% smaller and its cell's proportions change by 2%.", "In μΩ cm, the resistivity is 1207 times the transport coupling, λ_tr, over the square of the plasma energy in eV, times 0.96 for how fully 300 K excites the phonons, and times 0.99 for the rest: the current favours the states that scatter least, and the bands change within kT of the Fermi level. The rise with temperature and the value at 77 K are by Ziman's formula, which at 77 K lay 10 to 80% above the full Boltzmann equation in our tests.", "The mean free path is so short that a real crystal's resistivity would begin to saturate, below the value given. The wire is a square one along a, the best of three directions at right angles, whose walls scatter every electron diffusely. Wires in other directions may differ: in our two tests on cubic metals, they gave up to 7% more in NiAl, and about twice as much in ReO₃.", "The mean free path isn't scaled to the converged plasma energy, and its convergence with the mesh for the Fermi surface wasn't checked. With an eighth of the points on the mesh for the Fermi surface, the resistivity comes out within 1%, and the wire's differs by under 1%. The full mesh's density of states is within 3% of the converged one. The phonons' own mesh wasn't refined. At q = (0, 0, 0.5), q = (0, 1, 0.5) and q = (0.5, 0.5, 0.5) in the reciprocal axes of the cell that is given, where a distortion would double the primitive cell, the phonons are merely interpolated, so an instability there could be missed.", "Its λ is over 1.3, and one so large is often overstated. In our test, three compounds with one got about two to three times the λ that measurements give. The resistivity rises with λ. Spin fluctuations are left out, and if they are strong here they would add to the resistivity.", "The remaining notes are on the crystal's structure and ground state.", "Another structure of this formula, one from Alexandria in space group P2_1/m, lies 32 meV per atom below the crystal."]}, "run_times": {"this_property": ["PBEsol single point, 2 runs (8 atoms): 5 s (72 k-points) and 13 s (672 k-points) on 4 vCPUs (AMD EPYC).", "PBEsol relaxation (8 atoms, 288 k-points, 8 steps): 20 s on 4 vCPUs (AMD EPYC).", "PBEsol+SOC DFPT electron–phonon coupling with its ground state, Boltzmann resistivity and Eliashberg equations (8 atoms, 324 k-points, 12-point q-mesh, 6,144-point fine k- and q-mesh): 44 min on 60 vCPUs (Intel Xeon).", "Together these used 44 vCPU-hours."]}}